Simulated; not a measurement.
{"formula": "LaSi5", "space_group": "C2/m", "property": "surface energy and work function", "of": {"face": "(0 1 0)", "termination": "LaSi5, with LaSi5 at 1.96 Å beneath it as cut"}, "method": {"name": "r²SCAN on a slab", "program": "dft", "known_error": "In our r²SCAN tests, work functions were 0.2 eV too low on average and up to 0.7 (37 faces of 16 crystals), and five elements' mean surface energies within 21% of measurement; compounds' are untested."}, "notes": ["The surface stress is rough: in our test on one face of a metal, it went from 0.8 to 1.9 N/m with the mesh and the thickness.", "The cut breaks 12.5 La–Si (3.11 to 3.24 Å), 7.8 Si–Si (2.37 to 2.45 Å) and 3.1 La–La (3.92 Å) bonds per nm², for the two new faces together.", "The slab is bare and stoichiometric. A learned potential (PET-OMat) chose its cut and starting positions, from which r²SCAN relaxed it. A reconstruction may have been missed, and no other thickness was tried."], "values": {"surface_energy_J_per_m2": 1.1, "work_function_eV": 4.14, "tensile_surface_stress_averaged_over_directions_N_per_m": 0.9, "outer_atoms_move_out_from_slab_middle_A": {"La": -0.16, "Si": {"least": -0.39, "greatest": 0.18}}}, "structure": {"cell": {"a": 15.022, "b": 3.919, "c": 8.913, "beta": 106.36}, "sites": [["La", "4i", 0.0788, 0, 0.2565], ["Si", "4i", 0.1389, 0, 0.6967], ["Si", "4i", 0.1682, 0, -0.0262], ["Si", "4i", 0.261, 0, 0.5798], ["Si", "4i", 0.4314, 0, 0.0374], ["Si", "4i", 0.4517, 0, 0.3722]], "relaxed_in": "r²SCAN", "starting_structure": "a calculated one from the Materials Project", "slab": {"atoms": 72, "thickness_A": 11.8, "surface_cell": {"a": 8.91, "b": 15.16, "gamma": 108.0}}}, "ground_state": {"method": "r²SCAN", "program": "dft", "energy_above_hull_meV_per_atom": 187, "magnetic_order": "none"}, "run_times": {"this_property": ["The learned potential PET-OMat, first guess at the structure, which DFT may not use (12 atoms): 15 s on 4 vCPUs (AMD EPYC).", "The learned potential PET-OMat, screening and relaxations of candidate slabs, 3 runs (at most 112 atoms): from 58 s (1 face) to 5.9 min (14 faces) on 16 vCPUs, summing to 8.0 min.", "r²SCAN relaxation in a fixed cell, 3 runs (cell with vacuum): from 47 s (24 atoms, 50 k-points, 8 steps) to 2.5 min (24 atoms, 50 k-points, 9 steps) on 16 vCPUs, summing to 4.4 min.", "r²SCAN single point, 6 runs: from 13 s (12 atoms, 784 k-points) to 67 s (12 atoms, 952 k-points) on 16 vCPUs, summing to 3.2 min.", "Together these used 4.2 vCPU-hours.", "These runs were for 3 cuts of its faces together."]}}